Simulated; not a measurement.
{"material": "HfO2 with Sn on 6.25% of the cation sites, stress-free", "series": ["HfO2 with 2 X on cation sites, in a cell of 32 formula units, stress-free: the element X changes", "Fluorite oxides with 2 Sn on cation sites, in a cell of 32 formula units, stress-free: the host changes", "HfO2 with n Sn on cation sites, in a cell of 32 formula units, stress-free: the number n changes"], "method": "Plane-wave PAW DFT in our DFT code, with static nuclei, in a neutral periodic cell of 32 formula units, Hf30Sn2O64. Structures were searched with the learned potential PET-MAD, which also proposed the steps, and relaxed on r²SCAN+rVV10's forces at the k-point (¼, ¼, ¼). Values in r²SCAN, PBEsol and LDA are each relaxed again in that functional, on its own lattice, and HSE06's are single points on the r²SCAN+rVV10 structures. Energies, gaps and charges are taken on four k-points that include Γ, after a search for lower electronic states, which also tries spin in the main method, and in the others if the gap is narrow. A gap is between the last filled and the first empty level there, a defect's included. The smooth cutoff is centred at 570 eV, or 510 eV in HSE06. The cell's edges are free and its angles held. The polar phase's long axis is a, its polar and spacer layers alternate along b, and its polar axis is c. Space groups are those of the pure oxides. The starting state was tested for a plateau by relaxing its atoms further, towards 0.001 eV/Å, and then its cell if they moved, and any fall of over 0.5 meV per formula unit was kept. The reversed states and any minimum on a route weren't tested so. The cations are in one fixed quasi-random arrangement. Coordinations are Hoppe's effective ones, with their weighted bond lengths. The dopants' and vacancies' sites aren't searched again in the reversed state, so it can differ in energy. Uniform reversal is a climbing elastic band on which the rows of anions along c are held in step, as is the ions' net shift along a and b. The atoms are otherwise free. A barrier is its top over the starting state. That top wasn't tested for a second unstable direction, so a lower way may lie beside it. The polarisation is half the charge that a reversal moves along c, by Berry phases. Those phases, and the images' and the reversed state's energies, are at (¼, ¼, ¼). The steepest slope is the field along c at which the band's own path would run downhill throughout. Nothing is relaxed in a field, so it only estimates the intrinsic coercive field. Real films switch by nuclei and moving walls, at lower fields. The free path holds no atoms, and its barrier depends on the cell's size. It was searched with PET-MAD, on which its way between the saddles rests. The other methods have only the saddle that is highest in the main one.", "known_errors": ["The checks against measurements give mean differences, for r²SCAN+rVV10 unless another method is named. Our marks were set beforehand. A value's is in brackets, and changes between compositions or stresses have to be within 50% of their size, with 80% going the right way.", "The polarisation by the tetragonal route, against spontaneous ones inferred from Y-doped HfO2 films: 12% off on 3 values (mark 20%). This met our marks.", "That polarisation, against √3 times the remanent one of (111) HfO2 films with Ce, Y or Zr: 2.1 times as large on 5 values (mark 20%); the changes are 46% off; 2 of 2 go the right way. This missed our marks. A remanent value counts only the part of a film that is polar and switches.", "The steepest slope of a uniform reversal's energy against its polarisation, on the route where it's least, against the coercive fields along c of (111) HfO2 films with Ce, Y or Zr: 7.7 times as large on 5 values (mark 50%). This missed our marks. Films switch by nuclei and moving walls.", "Barriers have no measured values. Other dopants weren't checked, nor the effects of vacancies or strain.", "VASP's r²SCAN+rVV10 differs by 4% on 22 barriers (of 74 meV per formula unit on average).", "In undoped crystals, on 24 barriers (of 106 meV per formula unit on average), the differences from the RPA are 5% for r²SCAN+rVV10, 7% for r²SCAN, 5% for PBEsol, 9% for LDA and 12% for HSE06.", "The free path is searched twice, the second time harder, and the lower sound one is kept. ", "Our DFT code warns that the Berry phases' mesh is coarse, but 2×2×4 k-points changed 15 polarisations by 0.3% at most.", "Another quasi-random arrangement of the dopants changed 48 uniform barriers by 11% on average, and 37 meV per formula unit at most."], "starting_state": {"r²SCAN+rVV10": {"a_b_c_A": [5.235, 5.015, 5.046], "volume_per_cation_site_A3": 33.12, "by_element": {"Sn": {"coordination": 6.6, "bond_A": 2.117, "bader_charge_e": 2.6}, "Hf": {"coordination": 6.8, "bond_A": 2.131, "bader_charge_e": 2.73}, "O": {"coordination": 3.4, "bond_A": 2.129, "bader_charge_e": -1.36}}, "mean_anion_shifts_from_fluorite_A": {"tetragonal_along_a": 0.354, "polar_along_c": 0.281, "antipolar_along_c": 0.287}}, "gap_eV": {"r²SCAN+rVV10": 4.47, "HSE06": 5.58}}, "uniform_reversal": {"by the tetragonal structure": {"motion": "The threefold oxygens go back through their fluorite sites, and the same layers end polar.", "barrier_meV_per_formula_unit": {"r²SCAN+rVV10": 83.0, "r²SCAN": 81.6, "PBEsol": 75.9, "LDA": 75.4, "HSE06": 76.6}, "polarisation_uC_per_cm2": {"r²SCAN+rVV10": 52.7, "r²SCAN": 50.3, "PBEsol": 52.9, "LDA": 55.6}, "steepest_slope_as_a_field_there_and_back_MV_per_cm": {"r²SCAN+rVV10": [18.1, 18.5], "r²SCAN": [17.4, 18.6], "PBEsol": [17.2, 17.9], "LDA": [17.5, 18.0]}, "reversed_state's_energy_meV_per_formula_unit": {"r²SCAN+rVV10": 0.6, "r²SCAN": 0.7, "PBEsol": 0.6, "LDA": 0.5}, "r²SCAN+rVV10": {"band": "It began as a straight one by the undistorted tetragonal structure, since a band by way of the relaxed tetragonal minimum was higher.", "anions'_mean_travel_against_the_cations_A": 0.563, "effective_charge_of_an_anion_over_that_travel_e": -1.94, "images": {"charge_switched_uC_per_cm2": [0.0, 7.3, 14.4, 21.5, 29.9, 40.4, 54.0, 68.0, 76.6, 84.3, 91.3, 98.2, 105.5], "energy_meV_per_formula_unit": [0.0, 8.9, 30.9, 57.0, 75.9, 80.7, 80.5, 83.1, 77.5, 58.1, 31.8, 9.6, 0.6], "largest_force_left_eV_per_A": 0.03}}, "top": {"r²SCAN+rVV10": {"a_b_c_A": [5.205, 5.05, 5.05], "volume_per_cation_site_A3": 33.19, "by_element": {"Sn": {"coordination": 5.6, "bond_A": 2.082, "bader_charge_e": 2.59}, "Hf": {"coordination": 6.4, "bond_A": 2.128, "bader_charge_e": 2.74}, "O": {"coordination": 3.2, "bond_A": 2.125, "bader_charge_e": -1.36}}, "mean_anion_shifts_from_fluorite_A": {"tetragonal_along_a": 0.293, "polar_along_c": -0.074, "antipolar_along_c": -0.046}}, "gap_eV": {"r²SCAN+rVV10": 4.65, "HSE06": 5.76}}}, "with the layers changing roles": {"motion": "The spacer layers turn polar as the polar ones turn into spacers. Halfway is the Pbcn structure, or the tetragonal one where the antipolar shift vanishes.", "barrier_meV_per_formula_unit": {"r²SCAN+rVV10": 69.7, "PBEsol": 69.0, "HSE06": 25.8}, "HSE06_along_the_band": {"about": "The r²SCAN+rVV10 top is image 9, where the start is 0. HSE06 was run on each inner image whose r²SCAN+rVV10 energy over the start is positive and exceeds 80% of HSE06's at that top, and its highest counts as its top. Its own path wasn't relaxed.", "energy_by_image_meV_per_formula_unit": {"2": 24.2, "3": 25.8, "4": 12.0, "5": -10.6, "6": -28.3, "7": -10.6, "8": 11.9, "9": 25.8, "10": 24.2}}, "polarisation_uC_per_cm2": {"r²SCAN+rVV10": 52.7, "r²SCAN": 50.1, "PBEsol": 52.8, "LDA": 55.6}, "steepest_slope_as_a_field_there_and_back_MV_per_cm": {"r²SCAN+rVV10": [13.6, 13.6], "r²SCAN": [18.3, 18.4], "PBEsol": [13.3, 13.3], "LDA": [18.5, 18.5]}, "reversed_state's_energy_meV_per_formula_unit": {"r²SCAN+rVV10": 0.0, "r²SCAN": 0.0, "PBEsol": 0.0, "LDA": 0.0}, "antipolar_shift_near_halfway_A": {"r²SCAN+rVV10": 0.4, "r²SCAN": 0.4, "PBEsol": 0.4, "LDA": 0.39}, "r²SCAN+rVV10": {"anions'_mean_travel_against_the_cations_A": 0.562, "effective_charge_of_an_anion_over_that_travel_e": -1.94, "images": {"charge_switched_uC_per_cm2": [0.0, 10.1, 23.3, 36.9, 42.5, 47.9, 52.6, 57.3, 62.8, 68.4, 82.1, 95.2, 105.3], "energy_meV_per_formula_unit": [0.0, 13.3, 49.3, 69.7, 64.8, 51.5, 41.9, 51.4, 64.7, 69.7, 49.3, 13.3, 0.0], "largest_force_left_eV_per_A": 0.03}}, "top": {"r²SCAN+rVV10": {"a_b_c_A": [5.499, 4.99, 5.117], "volume_per_cation_site_A3": 35.11, "by_element": {"Sn": {"coordination": 5.9, "bond_A": 2.063, "bader_charge_e": 2.61}, "Hf": {"coordination": 5.8, "bond_A": 2.086, "bader_charge_e": 2.74}, "O": {"coordination": 2.9, "bond_A": 2.085, "bader_charge_e": -1.36}}, "mean_anion_shifts_from_fluorite_A": {"tetragonal_along_a": 0.479, "polar_along_c": -0.096, "antipolar_along_c": 0.313}}, "gap_eV": {"r²SCAN+rVV10": 5.0, "HSE06": 6.14}}}, "across the cation planes": {"motion": "The threefold oxygens go on through a plane of cations, by the Pbcm structure. That moves charge the opposite way to the other two routes.", "barrier_meV_per_formula_unit": {"r²SCAN+rVV10": 166.3, "r²SCAN": 180.7, "PBEsol": 168.6, "LDA": 164.2, "HSE06": 197.7}, "polarisation_uC_per_cm2": {"r²SCAN+rVV10": 69.4, "PBEsol": 69.2, "LDA": 68.6}, "steepest_slope_as_a_field_there_and_back_MV_per_cm": {"r²SCAN+rVV10": [17.1, 17.1], "r²SCAN": [17.8, 17.8], "PBEsol": [17.4, 17.3], "LDA": [17.8, 17.7]}, "reversed_state's_energy_meV_per_formula_unit": {"r²SCAN+rVV10": 0.1, "r²SCAN": 0.1, "PBEsol": 0.2, "LDA": 0.2}, "r²SCAN+rVV10": {"anions'_mean_travel_against_the_cations_A": 0.699, "effective_charge_of_an_anion_over_that_travel_e": -2.05, "images": {"charge_switched_uC_per_cm2": [0.0, 8.2, 19.0, 33.5, 50.8, 69.4, 88.0, 105.4, 120.1, 130.9, 138.8], "energy_meV_per_formula_unit": [0.0, 10.8, 43.6, 94.6, 145.0, 166.3, 144.9, 94.2, 42.8, 10.2, 0.1], "largest_force_left_eV_per_A": 0.04}}, "top": {"r²SCAN+rVV10": {"a_b_c_A": [5.259, 4.976, 4.935], "volume_per_cation_site_A3": 32.29, "by_element": {"Sn": {"coordination": 5.9, "bond_A": 2.08, "bader_charge_e": 2.59}, "Hf": {"coordination": 6.2, "bond_A": 2.115, "bader_charge_e": 2.72}, "O": {"coordination": 3.1, "bond_A": 2.099, "bader_charge_e": -1.36}}, "mean_anion_shifts_from_fluorite_A": {"tetragonal_along_a": 0.369, "polar_along_c": 0.617, "antipolar_along_c": 0.617}}, "gap_eV": {"r²SCAN+rVV10": 4.5, "HSE06": 5.49}}}}, "easiest_uniform_route": {"r²SCAN+rVV10": "with the layers changing roles", "PBEsol": "with the layers changing roles", "LDA": "by the tetragonal structure", "HSE06": "with the layers changing roles"}, "lowest_free_path_found": {"search": "PET-MAD relaxed 14 paths, towards 3 reversed states. The one that was kept, by its r²SCAN+rVV10 top, began as the route across the cation planes, taken by single rows of oxygen. It has 6 high summits in PET-MAD, of which r²SCAN+rVV10 refined 2.", "barrier_meV_per_formula_unit": {"r²SCAN+rVV10": 60.8, "PBEsol": 59.8, "LDA": 59.1}, "PET-MAD": {"deepest_well_on_the_way_under_both_polar_states_meV_per_formula_unit": 12}, "r²SCAN+rVV10": {"barrier_eV_per_cell": 1.95, "barrier_over_the_lowest_uniform_one": 0.87, "rows_of_oxygen_at_the_top": {"under a fifth of the way": 0, "on their way": 3, "over four fifths of the way": 5}}, "top": {"r²SCAN+rVV10": {"a_b_c_A": [5.224, 4.991, 5.04], "volume_per_cation_site_A3": 32.85, "by_element": {"Sn": {"coordination": 6.6, "bond_A": 2.117, "bader_charge_e": 2.61}, "Hf": {"coordination": 6.7, "bond_A": 2.13, "bader_charge_e": 2.73}, "O": {"coordination": 3.4, "bond_A": 2.126, "bader_charge_e": -1.36}}, "mean_anion_shifts_from_fluorite_A": {"tetragonal_along_a": 0.32, "polar_along_c": 0.815, "antipolar_along_c": 0.806}}, "gap_eV": {"r²SCAN+rVV10": 4.52, "HSE06": 5.61}}}, "changes": {"from": "HfO2, stress-free", "the barrier to uniform reversal by the tetragonal structure, in meV per formula unit": {"r²SCAN+rVV10": -2.6, "r²SCAN": -3.0, "PBEsol": -3.9, "LDA": -3.5, "HSE06": -3.6, "methods_agree_on_the_sign": "yes"}, "the barrier to uniform reversal with the layers changing roles, in meV per formula unit": {"HSE06": -26.2, "methods_agree_on_the_sign": "yes"}, "the barrier to uniform reversal across the cation planes, in meV per formula unit": {"r²SCAN+rVV10": -1.4, "r²SCAN": -1.3, "PBEsol": -1.9, "LDA": -2.0, "HSE06": -2.4, "methods_agree_on_the_sign": "too close to tell"}, "the barrier on the lowest free path found, in meV per formula unit": {"r²SCAN+rVV10": -0.1, "r²SCAN": 0.3, "PBEsol": -0.2, "LDA": -0.6, "HSE06": -0.1, "methods_agree_on_the_sign": "too close to tell"}, "the polarisation that reverses by the tetragonal structure, in μC/cm²": {"r²SCAN+rVV10": -1.2, "r²SCAN": -1.9, "PBEsol": -1.5, "LDA": -1.3, "methods_agree_on_the_sign": "yes"}, "the polarisation that reverses across the cation planes, in μC/cm²": {"r²SCAN+rVV10": 1.2, "r²SCAN": 1.9, "PBEsol": 1.5, "LDA": 1.2, "methods_agree_on_the_sign": "yes"}}, "r²SCAN+rVV10_structure_at_the_top_with_the_layers_changing_roles": {"cell_A": [[10.999, 0.0, 0.0], [0.0, 9.981, 0.0], [0.0, 0.0, 10.234]], "fractional_positions": {"Sn": "0.0307 0.9999 0.0195; 0.2180 0.5007 0.2714", "Hf": "0.0237 0.9957 0.5277; 0.9746 0.2480 0.2724; 0.9760 0.2564 0.7755; 0.0214 0.4972 0.0233; 0.0248 0.4971 0.5260; 0.9716 0.7545 0.2743; 0.9787 0.7559 0.7765; 0.2230 0.9961 0.2767; 0.2307 0.9984 0.7725; 0.2720 0.2570 0.0269; 0.2772 0.2536 0.5239; 0.2274 0.4948 0.7756; 0.2755 0.7532 0.0224; 0.2742 0.7512 0.5252; 0.5224 0.9989 0.0236; 0.5237 0.9948 0.5268; 0.4762 0.2516 0.2747; 0.4765 0.2559 0.7763; 0.5223 0.4964 0.0264; 0.5275 0.4967 0.5247; 0.4740 0.7519 0.2748; 0.4781 0.7525 0.7748; 0.7229 0.9953 0.2760; 0.7274 0.9978 0.7751; 0.7714 0.2517 0.0246; 0.7765 0.2530 0.5250; 0.7266 0.4982 0.2733; 0.7274 0.4952 0.7771; 0.7722 0.7532 0.0231; 0.7749 0.7542 0.5276", "O": "0.1748 0.1076 0.1106; 0.0732 0.1064 0.3636; 0.1792 0.1045 0.6094; 0.0732 0.1059 0.8553; 0.0899 0.3740 0.1706; 0.1691 0.3817 0.4234; 0.0922 0.3731 0.6695; 0.1547 0.3715 0.9190; 0.1756 0.6076 0.1070; 0.0718 0.6063 0.3589; 0.1782 0.6046 0.6122; 0.0738 0.6055 0.8609; 0.0811 0.8807 0.1720; 0.1589 0.8720 0.4205; 0.0945 0.8729 0.6703; 0.1594 0.8751 0.9196; 0.4245 0.1478 0.1076; 0.3226 0.1438 0.3582; 0.4274 0.1425 0.6141; 0.3226 0.1474 0.8621; 0.3396 0.3814 0.1740; 0.4206 0.3661 0.4267; 0.3421 0.3765 0.6702; 0.4047 0.3807 0.9193; 0.4269 0.6471 0.1077; 0.3233 0.6397 0.3602; 0.4291 0.6445 0.6101; 0.3239 0.6456 0.8579; 0.3345 0.8742 0.1719; 0.4091 0.8737 0.4211; 0.3437 0.8758 0.6692; 0.4088 0.8778 0.9189; 0.6740 0.1057 0.1110; 0.5720 0.1046 0.3624; 0.6784 0.1039 0.6091; 0.5735 0.1058 0.8591; 0.5902 0.3735 0.1709; 0.6671 0.3777 0.4215; 0.5931 0.3728 0.6705; 0.6550 0.3710 0.9198; 0.6754 0.6053 0.1088; 0.5736 0.6047 0.3585; 0.6791 0.6051 0.6127; 0.5742 0.6046 0.8615; 0.5835 0.8772 0.1713; 0.6588 0.8718 0.4211; 0.5941 0.8718 0.6701; 0.6582 0.8747 0.9201; 0.9247 0.1396 0.1063; 0.8223 0.1436 0.3593; 0.9283 0.1457 0.6117; 0.8219 0.1484 0.8583; 0.8396 0.3722 0.1712; 0.9175 0.3698 0.4218; 0.8431 0.3794 0.6688; 0.9039 0.3806 0.9192; 0.9242 0.6426 0.1100; 0.8237 0.6423 0.3642; 0.9304 0.6482 0.6103; 0.8242 0.6480 0.8573; 0.8296 0.8669 0.1756; 0.9087 0.8777 0.4204; 0.8448 0.8796 0.6702; 0.9097 0.8801 0.9237"}}, "run_times": ["tighter r²SCAN+rVV10 relaxations of the phases in our DFT code, 15 runs (96 atoms): 61 to 252 s each on 8 vCPUs (AMD EPYC, Intel Xeon).", "one route's r²SCAN+rVV10 relaxations and elastic bands in our DFT code, with starts and steps from PET-MAD, 4 runs (96 atoms): 954 to 1,693 s each on 8 vCPUs (AMD EPYC, AMD EPYC 9755).", "a search for paths with PET-MAD, and its r²SCAN+rVV10 saddles in our DFT code, 2 runs (96 atoms): 799 to 1,141 s each on 16 vCPUs (AMD EPYC, Intel Xeon).", "r²SCAN+rVV10 single points in our DFT code, with a search for lower electronic states and Bader charges (96 atoms): 1,511 s on 8 vCPUs (AMD EPYC).", "the phases, bands and saddle relaxed again in r²SCAN, in our DFT code, with steps from PET-MAD (96 atoms): 1,556 s on 8 vCPUs (AMD EPYC).", "tighter r²SCAN relaxations of the phases in our DFT code (96 atoms): 512 s on 8 vCPUs (AMD EPYC 9755).", "r²SCAN single points in our DFT code, with a search for lower electronic states (96 atoms): 1,340 s on 8 vCPUs (AMD EPYC 9755).", "the phases, bands and saddle relaxed again in PBEsol, in our DFT code, with steps from PET-MAD (96 atoms): 1,133 s on 8 vCPUs (AMD EPYC).", "tighter PBEsol relaxations of the phases in our DFT code (96 atoms): 294 s on 8 vCPUs (AMD EPYC 9755).", "PBEsol single points in our DFT code, with a search for lower electronic states (96 atoms): 334 s on 8 vCPUs (AMD EPYC 9755).", "the phases, bands and saddle relaxed again in LDA, in our DFT code, with steps from PET-MAD (96 atoms): 1,313 s on 8 vCPUs (AMD EPYC).", "tighter LDA relaxations of the phases in our DFT code (96 atoms): 248 s on 8 vCPUs (AMD EPYC 9755).", "LDA single points in our DFT code, with a search for lower electronic states (96 atoms): 309 s on 8 vCPUs (AMD EPYC 9755).", "HSE06 single points in our DFT code, with a search for lower electronic states, 2 runs (96 atoms): 78 to 104 s each on one H100.", "r²SCAN+rVV10 single points in our DFT code, with a search for lower electronic states and Berry phases (96 atoms): 2,037 s on 8 vCPUs (AMD EPYC).", "r²SCAN single points in our DFT code, with a search for lower electronic states and Berry phases (96 atoms): 3,641 s on 8 vCPUs (AMD EPYC 9755).", "PBEsol single points in our DFT code, with a search for lower electronic states and Berry phases (96 atoms): 1,113 s on 8 vCPUs (AMD EPYC 9755).", "LDA single points in our DFT code, with a search for lower electronic states and Berry phases (96 atoms): 1,023 s on 8 vCPUs (AMD EPYC 9755).", "r²SCAN+rVV10 single points in our DFT code, with a search for lower electronic states, 2 runs (96 atoms): 201 to 240 s each on 16 vCPUs (AMD EPYC)."]}